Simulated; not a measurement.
{"formula": "ZrTiInN", "space_group": "P-3m1", "property": "relaxed structure and formation energy", "method": {"name": "r²SCAN", "program": "dft", "known_error": "On compounds other than oxides and halides in our tests, it missed measured formation enthalpies by 0.06 eV per atom and volumes by 1.6% on average. Its competing phases and elements may have used any of our builds. Put on one zero, their energies agreed within 0.13 meV per atom in nine of ten, but about one magnetic run in fifty ended in another state."}, "notes": ["A learned potential took the relaxation's first steps, and DFT finished it. No distortion of lower symmetry was looked for, except any that an order of spins or orbitals brings, so the crystal may be unstable against one.", "The hull is built from a list of measured and predicted phases of these elements, in the same method. Most of those were relaxed by a learned potential and then loosely by DFT, which in a few left the potential's cell as it was.", "In our tests the cohesive energies of 22 transition metals missed by 0.4 eV per atom on average, and a compound carries its elements' errors in proportion.", "The states at the Fermi level are averaged over about 0.1 eV.", "A label such as N1 counts that element's sites, in the structure's order.", "Our list of phases has no other structure of this formula, so none was compared."], "values": {"formation_energy_eV_per_atom": -1.19, "energy_above_hull_meV_per_atom": 27, "cohesive_energy_eV_per_atom": 5.58, "band_gap_eV": 0.0, "states_at_fermi_level_per_eV_per_atom": 0.43, "unenhanced_sommerfeld_coefficient_mJ_per_K2_per_mol_of_atoms": 1.01, "density_g_per_cm3": 6.97, "volume_Å3_per_atom": 15.95, "magnetic_order": "none", "dimensions_of_bonding": 3, "is_polar": false, "nearest_neighbours_Å": {"Ti–N": 2.12, "Zr–N": 2.25, "Ti–In": 3.0}, "neighbours": {"Zr": "3 N at 2.25 Å, 3 In at 3.13 Å and 9 Zr (3 at 3.17 and 6 at 3.19 Å)", "Ti": "3 N at 2.12 Å, 9 Ti (3 at 2.79 and 6 at 3.19 Å) and 3 In at 3.00 Å", "In": "3 Ti at 3.00 Å, 3 Zr at 3.13 Å and 6 In at 3.19 Å [anticuboctahedron]", "N1": "6 Zr at 2.25 Å [NZr₆ octahedron]", "N2": "6 Ti at 2.12 Å [NTi₆ octahedron, angles 82 to 98°]"}, "lowest_mixture_of_other_formulas": [{"formula": "Ti2InN", "space_group": "P6_3/mmc", "share_of_atoms": 0.5, "formation_energy_eV_per_atom": -1.21, "structure_is_from": "the Materials Project"}, {"formula": "Zr2InN", "space_group": "P6_3/mmc", "share_of_atoms": 0.5, "formation_energy_eV_per_atom": -1.223, "structure_is_from": "the Materials Project"}], "energy_above_that_mixture_meV_per_atom": 27}, "structure": {"cell": {"a": 3.194, "c": 14.449}, "sites": [["Zr", "2d", "1/3", "2/3", 0.0893], ["Ti", "2d", "1/3", "2/3", 0.4277], ["In", "2d", "1/3", "2/3", 0.736], ["N", "1a", 0, 0, 0], ["N", "1b", 0, 0, 0.5]], "relaxed_in": "r²SCAN", "before_relaxation": {"source": "a calculated one, made by putting other elements into a structure from the Materials Project or the Crystallography Open Database and relaxing it with the learned potential PET-OMat", "space_group": "P-3m1", "cell": {"a": 3.229, "c": 14.377}, "sites": [["Zr", "2d", "1/3", "2/3", 0.0885], ["Ti", "2d", "1/3", "2/3", 0.4285], ["In", "2d", "1/3", "2/3", 0.7363], ["N", "1a", 0, 0, 0], ["N", "1b", 0, 0, 0.5]]}}, "notes_on_the_results": {"notes": ["Through its 3 N, Zr shares edges with 3 Zr, and corners with 9 Zr (Zr–N–Zr 90 to 180°). Through its 3 N, Ti shares edges with 3 Ti, and corners with 9 Ti (Ti–N–Ti 98 to 180°). That count leaves out In.", "The formation energy is relative to ω-Zr (lower in r²SCAN than its usual form), ω-Ti (lower in r²SCAN than its usual form), tetragonal In and N₂ molecules.", "No lower state came from starting with parallel or opposed spins."]}, "run_times": {"relaxation_and_ground_state": ["r²SCAN single point, 10 runs: from 5 s (8 atoms, 288 k-points, light settings) to 26 s (16 atoms, 144 k-points, spin-polarised, light settings) on 4 vCPUs, summing to 2.6 min.", "r²SCAN relaxation (8 atoms, 288 k-points, 5 steps): 3 s on one H100 GPU.", "r²SCAN single point with band energies (8 atoms, 432 k-points, bands at 192 k-points): 13 s on 4 vCPUs (Intel Xeon 6975P-C).", "Together these used 11 vCPU-minutes and 3 s of an H100."]}}